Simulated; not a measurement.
{"formula": "InAs", "space_group": "P6_3mc", "property": "surface energy and band edges", "of": {"face": "(2 1 -3 0)", "termination": "InAs, with InAs at 0.47 Å beneath it as cut"}, "method": {"name": "r²SCAN+rVV10 on a slab, with HSE06 for the band edges that are marked so", "program": "dft", "known_error": "In our tests on ten faces, ionisation energies were on average 0.4 eV off in HSE06 and 0.8 in r²SCAN, and up to 1.1 and 1.7 too low (MgO), and seven faces' affinities 0.3 and 0.4 eV off on average, and up to 0.9 and 1.2; the surface energy is untested."}, "notes": ["The cut breaks 7.5 In–As (2.63 Å) bonds per nm², for the two new faces together.", "The slab is bare and stoichiometric. A learned potential (PET-OMat) chose its cut and starting positions, from which r²SCAN+rVV10 relaxed it, with its middle held. A reconstruction may have been missed."], "caution": "The crystal's structure or ground state is in some doubt; see the notes after the results.", "values": {"surface_energy_J_per_m2": 0.63, "ionisation_energy_eV": 5.03, "electron_affinity_eV": 4.84, "ionisation_energy_hse06_eV": 5.15, "electron_affinity_hse06_eV": 4.68, "gap_at_face_eV": 0.18, "tensile_surface_stress_averaged_over_directions_N_per_m": 0.4, "outer_atoms_move_out_from_slab_middle_A": {"In": -0.58, "As": 0.23}}, "measured": ["Measured on InAs (zincblende, F-43m): electron affinity 4.9 eV (298 K).", "Measured on InAs (phase not stated): electron affinity 4.9 eV (vacuum-cleaved surface).", "Measured on InAs (F-43m): ionisation energy 5.3 eV (photoemission threshold).", "Measured on InAs (F-43m): ionisation energy 5.42 eV.", "Measured on InAs (F-43m): ionisation energy 5.31 eV (photothreshold).", "Measured on InAs (F-43m): surface energy 0.43 J/m² (single crystal, (110) face, indentation)."], "structure": {"cell": {"a": 4.291, "c": 7.054}, "sites": [["In", "2b", "1/3", "2/3", 0], ["As", "2b", "1/3", "2/3", 0.3742]], "relaxed_in": "r²SCAN+rVV10", "starting_structure": "a calculated one from the Open Quantum Materials Database", "slab": {"atoms": 48, "thickness_A": 16.9, "surface_cell": {"a": 7.05, "b": 11.35, "gamma": 90.0}}}, "ground_state": {"method": "r²SCAN+rVV10", "program": "dft", "energy_above_hull_meV_per_atom": 7, "magnetic_order": "none"}, "notes_on_the_results": {"notes": ["The remaining notes are on the crystal's structure and ground state.", "The crystal lies 7 meV per atom above another structure of this formula, a measured one (COD 1537448) in space group F-43m.", "In r²SCAN+rVV10, a gap as narrow as this crystal's is often half the real one, or less."]}, "run_times": {"this_property": ["The learned potential PET-OMat, screening and relaxations of candidate slabs, 3 runs (at most 128 atoms): from 36 s (1 face) to 2.3 min (12 faces) on 16 vCPUs, summing to 3.7 min.", "r²SCAN+rVV10 relaxation in a fixed cell, 6 runs (cell with vacuum): from 44 s (16 atoms, 24 k-points, 4 steps) to 12 min (48 atoms, 8 k-points, 5 steps) on 16 vCPUs, summing to 30 min.", "r²SCAN+rVV10 single point, 6 runs: from 9 s (4 atoms, 280 k-points) to 96 s (16 atoms, 28 k-points, cell with vacuum) on 4 vCPUs, summing to 4.2 min.", "r²SCAN+rVV10 single point, 6 runs (cell with vacuum): from 34 s (32 atoms, 6 k-points) to 3.3 min (48 atoms, 12 k-points) on 16 vCPUs, summing to 9.8 min.", "r²SCAN+rVV10 single point with band energies, 3 runs (cell with vacuum): from 68 s (24 atoms, 28 k-points, bands at 26 k-points) to 4.9 min (48 atoms, 12 k-points, bands at 14 k-points) on 16 vCPUs (AMD EPYC), summing to 8.3 min.", "r²SCAN+rVV10 single point with band energies (4 atoms, 196 k-points, bands at 1 k-point): 7 s on 4 vCPUs (Intel Xeon).", "HSE06 single point, 4 runs: from 15 s (4 atoms, 196 k-points) to 83 min (32 atoms, 6 k-points, cell with vacuum) on 16 vCPUs, summing to 95 min.", "HSE06 single point with band energies (4 atoms, 196 k-points, bands at 3 k-points): 19 s on 16 vCPUs (AMD EPYC).", "Together these used 40 vCPU-hours.", "These runs were for 3 cuts of its faces together."]}}